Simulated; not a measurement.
{"formula": "Sc2Ir5SiB2", "space_group": "P4/mbm", "property": "Seebeck coefficient against doping and temperature", "of": {"carriers": "holes"}, "method": {"name": "Boltzmann equation at a constant relaxation time, on HSE06's bands with spin–orbit coupling, as our own script fitted them to its levels and r²SCAN's", "program": "The DFT code and BoltzTraP2 26.3.1", "known_error": "In our tests on five undoped semimetals at 300 K, it had the wrong sign in two, and missed the measured coefficients by 8 to 79 μV/K, while it gave another, Fe₂VAl, a false gap of about 1 eV. In later tests with the DFT code on ScAs and WSi₂, whose bands overlap by over 1 eV, it had the right signs, and missed their small coefficients by up to 7 μV/K. Our only test on a doped crystal whose bands overlap by over 0.1 eV in r²SCAN was Cu₃SbSe₄, which is really a semiconductor, and there it missed measured coefficients by up to 370 μV/K. Our checks add no k-points between the lines that a note describes, so a value can occasionally be off by several times what they show, above all where many bands cross near an edge, as in a supercell."}, "notes": ["Each mass is that of one parabolic band with as many holes and the same conductivity or Seebeck coefficient. Those are of the holes alone, and count the undoped crystal's own among them. The Seebeck mass is null where no such band was found.", "The values without an axis are for grains of all orientations side by side.", "While one sign of carrier conducts, the coefficient depends on how the relaxation time changes with energy, and not on its length. The second set of values has scattering in proportion to the density of states, which in doped crystals missed measurements by more, nearly always falling short, and sometimes had the wrong sign. Among undoped semimetals it had the measured sign in CoSi, NbP, NbAs, TaAs and ScAs, but on r²SCAN's bands not in Fe₂VAl.", "Doping only moves the Fermi level in the static crystal's bands, which is crude at 10²¹ per cm³. Phonon drag and polarons are left out, and whether the crystal can be so doped or so heated isn't calculated."], "caution": "Some of these results are doubtful; see the notes after them.", "values": {"net_doping_per_cm3": [1e+18, 1e+19, 1e+20, 1e+21], "seebeck_coefficient_microvolt_per_K": {"300 K": [-15, -15, -15, -21], "600 K": [-31, -31, -31, -39], "900 K": [-44, -44, -45, -52]}, "seebeck_coefficient_with_scattering_by_density_of_states_microvolt_per_K": {"300 K": [-18, -18, -18, -22], "600 K": [-35, -35, -35, -38], "900 K": [-47, -47, -47, -50]}, "seebeck_coefficient_by_axis_microvolt_per_K": {"a": {"300 K": [-9, -9, -10, -12], "600 K": [-19, -19, -20, -23], "900 K": [-28, -28, -28, -32]}, "c": {"300 K": [-16, -16, -17, -23], "600 K": [-34, -34, -34, -43], "900 K": [-48, -49, -49, -58]}}, "conductivity_over_relaxation_time_1e18_per_ohm_m_s": {"300 K": [220, 220, 220, 190], "600 K": [220, 220, 210, 190], "900 K": [210, 210, 210, 190]}, "conductivity_over_relaxation_time_by_axis_1e18_per_ohm_m_s": {"a": {"300 K": [65, 65, 65, 60], "600 K": [65, 65, 64, 59], "900 K": [64, 64, 64, 59]}, "c": {"300 K": [530, 530, 520, 450], "600 K": [520, 520, 510, 440], "900 K": [510, 510, 510, 440]}}, "undoped_seebeck_coefficient_microvolt_per_K": {"300 K": -15, "600 K": -31, "900 K": -44}, "undoped_seebeck_coefficient_with_scattering_by_density_of_states_microvolt_per_K": {"300 K": -18, "600 K": -35, "900 K": -47}, "undoped_seebeck_coefficient_by_axis_microvolt_per_K": {"a": {"300 K": -9, "600 K": -19, "900 K": -28}, "c": {"300 K": -16, "600 K": -34, "900 K": -48}}, "undoped_conductivity_over_relaxation_time_1e18_per_ohm_m_s": {"300 K": 220, "600 K": 220, "900 K": 210}, "undoped_conductivity_over_relaxation_time_by_axis_1e18_per_ohm_m_s": {"a": {"300 K": 65, "600 K": 65, "900 K": 64}, "c": {"300 K": 530, "600 K": 520, "900 K": 510}}, "undoped_carriers_of_each_sign_per_cm3": {"300 K": 4.6e+21, "600 K": 4.7e+21, "900 K": 4.7e+21}, "fermi_level_below_the_valence_band_top_eV": {"300 K": [1.3, 1.3, 1.31, 1.36], "600 K": [1.3, 1.3, 1.31, 1.36], "900 K": [1.3, 1.3, 1.31, 1.36]}, "conductivity_mass_in_electron_masses": {"300 K": [2.4, 2.4, 2.4, 2.6], "600 K": [2.4, 2.4, 2.4, 2.6], "900 K": [2.4, 2.4, 2.4, 2.6]}, "seebeck_mass_in_electron_masses": {"300 K": [null, null, null, null], "600 K": [null, null, null, null], "900 K": [null, null, null, null]}, "overlap_of_these_bands_eV": 1.88}, "structure": {"cell": {"a": 9.187, "c": 3.108}, "sites": [["Sc", "4g", 0.1753, 0.6753, 0], ["Ir", "2c", 0, 0.5, 0.5], ["Ir", "8j", 0.0704, 0.2123, 0.5], ["Si", "2a", 0, 0, 0], ["B", "4g", 0.3761, 0.8761, 0]], "relaxed_in": "r²SCAN", "starting_structure": "a measured one from the Crystallography Open Database"}, "ground_state": {"method": "r²SCAN", "program": "dft", "energy_above_hull_meV_per_atom": 0, "magnetic_order": "none"}, "notes_on_the_results": {"notes": ["The bands are r²SCAN's, corrected by a fit to HSE06's own levels at 51 k-points. Near the edges the fit misses a point that is left out of it by about 16 meV, on average.", "The bands have an overlap of 1.88 eV, against an overlap of 1.48 eV in r²SCAN with spin–orbit coupling. A narrow gap or an overlap can change much with the method, and these results with it.", "Within 0.3 eV of their top, the valence bands have maxima at a point near k = (0.5, 0, 0.16) (4 valleys) and at a point near k = (0.5, 0.5, 0.22) (2 valleys, 0.04 eV lower). Here k is in the reciprocal axes of the conventional cell. Valleys with a barrier of under 15 meV between them count as one. Where two bands cross, the interpolation can make the crossing look like a valley.", "The sums count the calculated bands' states within 1.2 eV of the band edges, with BoltzTraP2's limit on the Fermi function's argument (fd._FD_XMAX) set to 60. For the second set, our script finds the mean squared velocity at each energy in bins of 0.005 meV, on up to eight randomly shifted k-meshes.", "BoltzTraP2 interpolated the bands from 1,297 k-points that symmetry leaves distinct, and misses further points in and around the overlap by about 4 meV. The crystal's lattice planes lie up to 9.2 Å apart, so each k-point near a band edge was put on a line of 12 across the zone, at right angles to those planes. As a check, the sums were repeated with lines of half as many, and on a coarser mesh of the interpolated bands, each time with other random shifts. That changes the given tables of Seebeck coefficients and conductivities by 2% or less, with a coefficient's size taken as at least 86 μV/K and at most 500.", "If the real crystal has a gap, even HSE06 may leave it too narrow or closed, since the structure was relaxed without one, which can move the bonds that set it.", "The undoped crystal's own electrons and holes change the coefficient by 10 μV/K or more up to 10²¹ per cm³ at 300 K, up to 10²¹ at 600 K and up to 10²¹ at 900 K, and the second set's often at heavier doping and lower temperature too. Those values, of which some even have their sign reversed, hang on the overlap, and on giving electrons and holes the same relaxation time.", "The undoped values hang on the overlap, and the coefficient above all on the assumption that electrons and holes have the same relaxation time.", "No doping that was calculated gives the coefficient the carriers' own sign, so they have no power factor."]}, "run_times": {"this_property": ["r²SCAN+SOC single point with band energies, 18 runs (20 atoms, 224 k-points): from 33 s (bands at 9 k-points) to 77 s (bands at 44 k-points) on 16 vCPUs (AMD EPYC), summing to 17 min.", "Gaussian-process model of a hybrid's correction to the bands, 4 runs: 2 to 3 s each on 4 vCPUs (AMD EPYC), summing to 10 s.", "HSE06+SOC single point with band energies, 7 runs (20 atoms, 20 k-points, bands at 6 k-points, light settings): 76 s to 1.9 min each on 32 vCPUs (AMD EPYC), summing to 11 min.", "r²SCAN+SOC single point with band energies, 11 runs (20 atoms, 224 k-points): from 2.2 min to 9.1 min (both of those: bands at 61 k-points) on 16 vCPUs (Intel Xeon), summing to 42 min.", "BoltzTraP2, band interpolation and Boltzmann transport, 3 runs (20 atoms, 26 bands): from 34 s (1,105 irreducible k-points) to 70 s (1,297 irreducible k-points) on 4 vCPUs (Intel Xeon), summing to 2.4 min.", "BoltzTraP2, band interpolation and search for valleys (20 atoms, 26 bands, 635 irreducible k-points): 9 s on 4 vCPUs (Intel Xeon).", "Together these used 21 vCPU-hours."]}}